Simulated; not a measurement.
{"formula": "AgGa6", "space_group": "P4/mmm", "property": "relaxed structure and formation energy", "method": {"name": "r²SCAN", "program": "dft", "known_error": "On alloys and other crystals with few anions or none in our tests, it missed measured formation enthalpies by 0.05 eV per atom and volumes by 1.5% on average. Its competing phases and elements may have used any of our builds. Put on one zero, their energies agreed within 0.13 meV per atom in nine of ten, but about one magnetic run in fifty ended in another state."}, "notes": ["A learned potential took the relaxation's first steps, and DFT finished it. No distortion of lower symmetry was looked for, except any that an order of spins or orbitals brings, so the crystal may be unstable against one.", "The hull is built from a list of measured and predicted phases of these elements, in the same method. Most of those were relaxed by a learned potential and then loosely by DFT, which in a few left the potential's cell as it was.", "In our tests the cohesive energies of 22 transition metals missed by 0.4 eV per atom on average, and a compound carries its elements' errors in proportion.", "The states at the Fermi level are averaged over about 0.1 eV.", "A label such as Ga1 counts that element's sites, in the structure's order.", "The formation energy is relative to fcc Ag and α-Ga.", "Our list of phases has no other structure of this formula, so none was compared."], "structure": {"cell": {"a": 3.978, "c": 8.037}, "sites": [["Ag", "1a", 0, 0, 0], ["Ga", "1b", 0, 0, 0.5], ["Ga", "1c", 0.5, 0.5, 0], ["Ga", "4i", 0, 0.5, 0.2653]], "relaxed_in": "r²SCAN", "before_relaxation": {"source": "a calculated one from the Alexandria database", "space_group": "P4/mmm", "cell": {"a": 4.069, "c": 8.119}, "sites": [["Ag", "1a", 0, 0, 0], ["Ga", "1b", 0, 0, 0.5], ["Ga", "1c", 0.5, 0.5, 0], ["Ga", "4i", 0, 0.5, 0.2639]]}}, "values": {"formation_energy_eV_per_atom": 0.108, "energy_above_hull_meV_per_atom": 111, "cohesive_energy_eV_per_atom": 2.74, "band_gap_eV": 0.0, "states_at_fermi_level_per_eV_per_atom": 0.33, "unenhanced_sommerfeld_coefficient_mJ_per_K2_per_mol_of_atoms": 0.77, "density_g_per_cm3": 6.87, "volume_Å3_per_atom": 18.17, "magnetic_order": "none", "dimensions_of_bonding": 3, "is_polar": false, "nearest_neighbours_Å": {"Ga–Ga": 2.74, "Ag–Ga": 2.81}, "neighbours": {"Ag": "12 Ga (4 at 2.81 and 8 at 2.92 Å) [cuboctahedron]", "Ga1": "8 Ga at 2.74 Å [distorted cube]", "Ga2": "4 Ag at 2.81 Å and 8 Ga at 2.92 Å [cuboctahedron]", "Ga3": "8 Ga (2 at 2.74, 4 at 2.81 and 2 at 2.92 Å) and 2 Ag at 2.92 Å"}, "shortest_distances_of_other_pairs_Å": {"Ag–Ag": 3.98}, "lowest_mixture_of_other_formulas": [{"formula": "Ga", "share_of_atoms": 0.809}, {"formula": "Ag3Ga", "space_group": "R3", "share_of_atoms": 0.191, "formation_energy_eV_per_atom": -0.014, "structure_is_by_analogy": true}], "energy_above_that_mixture_meV_per_atom": 111}, "notes_on_the_results": {"notes": ["No moments survive from a start with parallel spins."]}, "run_times": {"relaxation_and_ground_state": ["The learned potential PET-MAD, first guess at the structure, which DFT may not use (7 atoms): 16 s on 4 vCPUs (AMD EPYC).", "r²SCAN single point, 4 runs (7 atoms): from 7 s (64 k-points, spin-polarised) to 11 s (648 k-points) on 4 vCPUs (AMD EPYC), summing to 35 s.", "r²SCAN relaxation (7 atoms, 294 k-points, 4 steps): 10 s on 4 vCPUs (AMD EPYC).", "r²SCAN single point with band energies (7 atoms, 384 k-points, bands at 164 k-points): 16 s on 4 vCPUs (AMD EPYC).", "Together these used 5.1 vCPU-minutes."]}}